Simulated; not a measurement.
{"formula": "Li16Ta2ON8", "space_group": "R-3", "property": "Bader charges", "method": {"name": "r²SCAN, with Bader's analysis of the density", "program": "our DFT code", "known_error": "In our tests on over 100 crystals, our DFT code's and VASP's mean charges of an element differed by 0.01 e in the median, and by about 0.3 e at most, in perchlorates, where our DFT code's match a calculation with all the electrons."}, "notes": ["A Bader charge is not an oxidation state: in a salt it's usually smaller, and in an alloy it also counts how the atoms share the space.", "Our own script averages the atoms' charges, and gives any maximum of the density on a bond between two like atoms of a non-metal or metalloid to those atoms.", "The values leave out spin–orbit coupling.", "The remaining notes are on the crystal's structure and ground state.", "The gap in r²SCAN is typically 20 to 30% too narrow, by our tests."], "structure": {"cell": {"a": 5.939, "c": 25.298}, "sites": [["Li", "6c", 0, 0, 0.0775], ["Li", "6c", 0, 0, 0.4174], ["Li", "18f", 0.0076, 0.3676, 0.3097], ["Li", "18f", 0.0239, 0.3898, 0.8085], ["Ta", "6c", 0, 0, 0.2494], ["O", "3a", 0, 0, 0], ["N", "6c", 0, 0, 0.3265], ["N", "18f", 0.0011, 0.3119, 0.2246]], "relaxed_in": "r²SCAN", "starting_structure": "a calculated one from the Materials Project"}, "values": {"mean_charges_e": {"Li": 0.86, "Ta": 2.27, "O": -1.75, "N": -2.07}, "mean_basin_volumes_Å3": {"Li": 3.1, "Ta": 12.4, "O": 18.9, "N": 20.6}}, "ground_state": {"method": "r²SCAN", "program": "our DFT code", "energy_above_hull_meV_per_atom": 0, "magnetic_order": "none"}, "run_times": {"this_property": ["Our DFT code, r²SCAN single point with Bader charges (27 atoms, 196 k-points): 10 s on 16 vCPUs (AMD EPYC)."]}}